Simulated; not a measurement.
{"what": "the Si 2p and C 1s XPS lines at a defect", "defect": "interstitial H", "place": "0.6 Å into the amorphous SiO₂ from interface 1, the Si face, (0001), of 4H-SiC under SiO₂", "stack": "SiO₂ on the polar faces of 4H-SiC", "series": ["XPS lines: interstitial H in a stack of SiO₂ on the polar faces of 4H-SiC, by its depth at interface 1, the Si face, (0001), of 4H-SiC under SiO₂", "XPS lines: an interstitial at one place by the interface (at atom O253) in a stack of SiO₂ on the polar faces of 4H-SiC, by its element"], "model": "The clean cell has 282 atoms and is 11.1 × 11.1 Å in the plane. It repeats 15 Å of 4H-SiC and 11 Å of amorphous SiO₂, with no vacuum. In the plane the 4H-SiC has r²SCAN's lattice constant (a = 3.078 Å). The film is one small, fully bonded network of about 2.2 g/cm³, which stands in for the glass. Interface 1 has 11 Si–O bonds to the film, with one C adatom on three Si. Interface 2 has eight C–Si and three C–O bonds to the film. The cell is one of 48 networks that were annealed by switching bonds under a model of springs, with eight H atoms on chosen sorts of site. The learned potential PET-MAD relaxed the lowest, and r²SCAN chose among eight for a low energy, a clean gap, a small field in the channel and a usual density. The cell was aged until 47 anneals and pushes with PET-MAD proposed nothing that r²SCAN put 0.01 eV lower. r²SCAN then relaxed its atoms and its period. A real interface has many local structures, and this is only one.", "method": "XPS binding energies by ΔSCF in VASP 6.6.1, with plane waves to 420 eV and PAW potentials, in the screened hybrid HSE06, the meta-GGA r²SCAN and the GGA PBEsol, each self-consistent. A binding energy is the total energy with one core electron taken from one atom, less the ground state's, with the atoms held. The valence electrons relax about the hole. The hole is spherical and has no spin, and the other core electrons are frozen, so there are no multiplets, spin–orbit splittings, satellites or widths. The structures were relaxed beforehand in our DFT code's HSE06. The runs have the one k-point (¼, ¼, ¼). The electron leaves the cell, and the hole's periodic images are removed by this study's own solution of Komsa and Pasquarello's model, with the layers' calculated optical permittivities. That leaves a lone hole at its nearest interface, with the thick layer on each side going on for ever, and with any layer of under 8.5 Å between them as it is. No layer has free carriers. The defect has the lowest form that a search found near its site, from starts that were built by rule or proposed by learned potentials. It's named as it was built, and its bonds show what it became. Only a few of the added and near atoms have a hole. Most near ones were picked for a bond to an added atom or for the largest change of their potential in our DFT code, so they aren't typical. Each charge has the spin that a search for lower electronic states found in our DFT code, and keeps it with the hole. Of the charges that stayed at the defect, those given are up to three that HSE06 has lowest as the Fermi level crosses the gap of 4H-SiC, with the one at its top, and the neutral one of a bare O vacancy. None under −4 was tried, and those over +4 only for some impurities and added protons. The defect's own images are removed by that model too, with static permittivities, and its cell is lined up with the clean stack at the far atoms. The PAW files are C, H, O and Si_GW. VASP's warning from BRMIX comes once, as a charged cell's run starts from neutral atoms' densities, and is harmless there. Where mixing didn't settle, a run went on by direct minimisation, and any error from FEXCP is that first try's.", "known_errors": "Against measurements, this study's HSE06 values (r²SCAN's at metals) were off on average by 0.32 eV (28.4%) in 55 shifts of atoms at interfaces or defects (with the right sign in 50 of the 51 of 0.3 eV or more), 0.33 eV (12.1%) in 16 shifts between layers (with the right sign in 16 of the 16 of 0.3 eV or more) and 0.42 eV (42% of a typical shift of 1 eV) in 38 lines counted from another element's or from a metal's Fermi level. Our marks are 25% with nine right signs in ten for each of the first two groups, and 0.5 eV for the third. By those, the first misses. Without GeO₂'s values, whose miss led us to change Ge's PAW file, the first group was 0.29 eV (26.6%) off, and the first misses. 49 more measured values have no calculated one. A measured peak's assignment to a bonding is itself often inferred, and some were measured on another shell, as Ga's and Ge's 3d. Of the shifts in the first two groups, Si's 36 were 0.20 eV (10.8%) off. As a test of the frozen core, HSE06's shifts between gas molecules were set against all-electron ΔSCF in PySCF: Si 2p was, on average over 5 shifts, 0.26 eV (12%) too large; C 1s was, on average over 6 shifts, 0.09 eV (2%) off, mostly too large. In r²SCAN, a cell of twice the area moved six shifts in three clean stacks by up to 0.04 eV (4% of a shift of 1 eV), and a 4 × 4 mesh of k-points by up to 0.01. A shift between two layers includes this model's interface dipole. Its error can only be judged from the band offsets, which have the functional's own error too. In our DFT code's HSE06 its barrier for holes from 4H-SiC into amorphous SiO₂, at its (0001) face, is 0.64 eV (23%) under the median of 4 laboratories' measurements, which span 1.1 eV. Over this study's defects the size checks average 0.02, 0.03 and 0.07 eV at charges 0, ±1 and ±2 (about 9, 3 and 6% of the initial-state changes), though far-reaching forms have none. At ±3 and ±4, where few have one, the correction for the defect's images averages 0.4 eV (25%). No higher charge has one, so those are the least sure. ", "notes": ["An unpaired electron splits the lines of the atoms that it lies on, and the values are of the mean."], "conventions": "A shift is positive where the binding energy is higher, and counts from a layer's mean line in the clean stack: Si 2p and C 1s from that of the 4H-SiC. A mean line is that of the layer's regular inner atoms, with their mean initial state and the mean screening of up to three of them. A shift's initial-state part is that of the core's Kohn–Sham level in the ground state, and its final-state part is the rest, which comes from how the hole is screened. Each binding energy is calculated as a difference from the same line in a gas, and put on an absolute scale by the measured Si 2p at 107.3 eV in SiH₄ (as given in Ozaki, arXiv:1607.05544, 2016) and C 1s at 290.91 eV in CH₄ (as given in Huang, J. Chem. Theory Comput., 20, 7990, 2024). A shift uses no measured value. The valence edge of 4H-SiC is its bulk's, at the layer's middle in the clean stack, in each functional's own bands, and a crystal's includes spin–orbit coupling. Its distance from this cell's last filled level is our DFT code's, with r²SCAN's for PBEsol. A measurement from the Fermi level is higher by that level's height over the edge. An IAO charge is an atom's charge in our DFT code's intrinsic atomic orbitals, in HSE06, without the hole. Atoms keep their numbers in the clean stack. A depth counts from the plane that divides two layers, which an interface's own atoms can lie on either side of. Interface 1 is the Si face, (0001), of 4H-SiC under SiO₂. Interface 2 is the C face, (000-1), of 4H-SiC under SiO₂. Added atoms follow the last. A change is an atom's binding energy with the defect, less its own in the clean stack. Places in Å count from the defect's centre, with z across the layers. A size check is what a cell of twice the area, relaxed again, would add to a line's initial-state part, going by the potential at that atom in our DFT code's HSE06. The values don't include it.", "mean_lines_of_the_clean_stack": [{"line": "Si 2p", "layer": "4H-SiC", "inner_atoms": 60, "of_which_a_hole_counts_in_the_mean": 1, "shift_eV": "the zero", "Si 2p binding energy from the valence edge of 4H-SiC, eV": {"HSE06": 99.22, "r²SCAN": 99.57, "PBEsol": 99.78}, "standard_deviation_of_their_initial_state_shifts_in_PBEsol_eV": 0.14, "slope_of_the_layer's_initial_state_shifts_along_z_in_PBEsol_eV_per_nm": -0.16, "part of the line that is screening by the other layers, in the continuum model, eV": 0.04}, {"line": "C 1s", "layer": "4H-SiC", "inner_atoms": 60, "of_which_a_hole_counts_in_the_mean": 1, "shift_eV": "the zero", "C 1s binding energy from the valence edge of 4H-SiC, eV": {"HSE06": 281.51, "r²SCAN": 281.81, "PBEsol": 282.26}, "standard_deviation_of_their_initial_state_shifts_in_PBEsol_eV": 0.1, "slope_of_the_layer's_initial_state_shifts_along_z_in_PBEsol_eV_per_nm": -0.16, "part of the line that is screening by the other layers, in the continuum model, eV": 0.04}, {"line": "Si 2p", "layer": "amorphous SiO₂", "inner_atoms": 13, "of_which_a_hole_counts_in_the_mean": 3, "shift_eV": {"HSE06": 2.51, "r²SCAN": 2.57, "PBEsol": 2.38}, "Si 2p binding energy from the valence edge of 4H-SiC, eV": {"HSE06": 101.73, "r²SCAN": 102.15, "PBEsol": 102.16}, "standard_deviation_of_their_initial_state_shifts_in_PBEsol_eV": 0.21, "slope_of_the_layer's_initial_state_shifts_along_z_in_PBEsol_eV_per_nm": 0.25, "part of the line that is screening by the other layers, in the continuum model, eV": -0.19}], "the_same_atoms_in_the_clean_stack": [{"atom": "Si176", "place": "0.9 Å into the 4H-SiC from interface 1", "bonds_angstrom": {"C160": 1.836, "C163": 1.92, "C158": 1.927, "C181": 2.006}, "iao_charge": 0.99, "Si 2p shift, eV": {"HSE06": -0.03, "r²SCAN": -0.03, "PBEsol": -0.02}, "parts_of_PBEsol's_shift_eV": {"initial_state": -0.04, "final_state": 0.02}}, {"atom": "C160", "place": "1.9 Å into the 4H-SiC from interface 1", "bonds_angstrom": {"Si145": 1.723, "Si176": 1.836, "Si178": 1.838, "Si175": 1.841}, "iao_charge": -1.12, "C 1s shift, eV": {"HSE06": -1.36, "r²SCAN": -1.33, "PBEsol": -1.26}, "parts_of_PBEsol's_shift_eV": {"initial_state": -1.46, "final_state": 0.2}}], "with_the_defect": [{"charge": "+1", "net_spin_moment_mu_B": 0, "Fermi levels at which our DFT code's HSE06 has it lowest of the charges that stayed at the defect, in eV over the valence edge of 4H-SiC where that layer comes nearest, in a gap of 3.13 eV": [0.0, 1.37], "place": "0.6 Å into the amorphous SiO₂ from interface 1", "new_bonds_angstrom": {"C160–C181": 1.73, "Si176–H283": 1.48}, "broken_bonds_angstrom": {"Si176–C181": 2.74}, "atoms_with_a_hole": [{"atom": "Si176", "which": "bonded to the added H", "place": "0.9 Å into the 4H-SiC from interface 1", "bonds_angstrom": {"H283": 1.476, "C163": 1.841, "C158": 1.849, "C160": 1.884}, "iao_charge": 0.97, "Si 2p shift, eV": {"HSE06": 0.43, "r²SCAN": 0.43, "PBEsol": 0.37}, "parts_of_PBEsol's_shift_eV": {"initial_state": 0.17, "final_state": 0.2}, "change_eV": {"HSE06": 0.46, "r²SCAN": 0.47, "PBEsol": 0.4}, "parts_of_PBEsol's_change_eV": {"initial_state": 0.21, "final_state": 0.19}, "size_check_eV": 0.0}, {"atom": "C160", "which": "2.7 Å from the defect's centre", "place": "1.4 Å into the 4H-SiC from interface 1", "bonds_angstrom": {"C181": 1.728, "Si176": 1.884, "Si145": 1.917, "Si178": 1.918, "Si175": 1.921}, "iao_charge": -0.89, "C 1s shift, eV": {"HSE06": 1.5, "r²SCAN": 1.53, "PBEsol": 1.47}, "parts_of_PBEsol's_shift_eV": {"initial_state": 1.47, "final_state": 0.0}, "change_eV": {"HSE06": 2.87, "r²SCAN": 2.85, "PBEsol": 2.74}, "parts_of_PBEsol's_change_eV": {"initial_state": 2.93, "final_state": -0.19}, "size_check_eV": 0.02}], "near_atoms_angstrom": {"H283": [0.0, 0.0, 0.0], "Si176": [0.01, -0.07, -1.47], "H182": [1.28, -1.31, 0.35], "Si205": [-2.17, -0.83, 1.22], "C181": [1.83, -1.84, -0.42], "O224": [-1.12, -0.45, 2.37], "C163": [0.51, 1.6, -2.07], "O257": [-2.63, 0.39, 0.24], "C158": [-1.63, -0.66, -2.07], "C160": [1.3, -1.35, -1.99], "O230": [-1.76, -2.1, 0.28], "O222": [-0.39, 2.81, 0.28], "O277": [2.14, 2.13, 0.18], "Si177": [-0.72, 2.81, -1.34], "Si173": [-2.86, 0.55], "Si179": [2.22, 2.03, -1.45], "Si170": [-1.99, -2.34, -1.33]}, "PBEsol's initial-state changes of the near atoms' lines, with no hole, eV": {"Si176 2p": 0.21, "Si205 2p": 0.37, "C181 1s": 1.25, "O224 1s": 0.32, "C163 1s": 0.15, "O257 1s": 0.32, "C158 1s": 0.19, "C160 1s": 2.93, "O230 1s": 0.45, "O222 1s": 0.37, "O277 1s": 0.46, "Si177 2p": 0.32, "Si173 2p": 0.3, "Si179 2p": 0.54, "Si170 2p": 0.54}}, {"charge": "0", "net_spin_moment_mu_B": 1, "hirshfeld_spins_in_dft's_HSE06": {"C181": 0.65}, "place": "0.6 Å into the amorphous SiO₂ from interface 1", "new_bonds_angstrom": {"Si176–H283": 1.48}, "broken_bonds_angstrom": {"Si176–C181": 3.12}, "atoms_with_a_hole": [{"atom": "Si176", "which": "bonded to the added H", "place": "0.9 Å into the 4H-SiC from interface 1", "bonds_angstrom": {"H283": 1.484, "C160": 1.858, "C163": 1.869, "C158": 1.876}, "iao_charge": 0.92, "Si 2p shift, eV": {"HSE06": -0.28, "r²SCAN": -0.26, "PBEsol": -0.28}, "parts_of_PBEsol's_shift_eV": {"initial_state": -0.47, "final_state": 0.19}, "change_eV": {"HSE06": -0.24, "r²SCAN": -0.22, "PBEsol": -0.25}, "parts_of_PBEsol's_change_eV": {"initial_state": -0.43, "final_state": 0.18}, "size_check_eV": 0.01}, {"atom": "C160", "which": "2.7 Å from the defect's centre", "place": "1.6 Å into the 4H-SiC from interface 1", "bonds_angstrom": {"Si145": 1.791, "Si178": 1.855, "Si176": 1.858, "Si175": 1.86}, "iao_charge": -1.09, "C 1s shift, eV": {"HSE06": -0.71, "r²SCAN": -0.68, "PBEsol": -0.65}, "parts_of_PBEsol's_shift_eV": {"initial_state": -0.77, "final_state": 0.12}, "change_eV": {"HSE06": 0.65, "r²SCAN": 0.64, "PBEsol": 0.61}, "parts_of_PBEsol's_change_eV": {"initial_state": 0.68, "final_state": -0.07}, "size_check_eV": 0.01}], "near_atoms_angstrom": {"H283": [0.0, 0.0, 0.0], "Si176": [-0.07, 0.04, -1.48], "C181": [1.9, -1.84, 0.05], "C163": [0.34, 1.77, -2.04], "Si205": [-2.34, -0.64, 1.24], "O224": [-1.29, -0.27, 2.39], "C160": [1.14, -1.17, -2.2], "C158": [-1.79, -0.47, -2.05], "O230": [-1.98, -1.91, 0.31], "H182": [1.88, -1.75, 1.12], "O257": [-2.78, 0.6, 0.27], "O277": [1.97, 2.35, 0.2], "O222": [-0.57, 3.0, 0.3], "Si178": [2.76, -0.86, -1.36], "Si175": [0.91, -2.79, -1.31], "Si170": [-2.17, -2.14, -1.31], "Si179": [2.05, 2.22, -1.43]}, "PBEsol's initial-state changes of the near atoms' lines, with no hole, eV": {"Si176 2p": -0.43, "C181 1s": -0.07, "C163 1s": -0.27, "Si205 2p": 0.0, "O224 1s": -0.03, "C160 1s": 0.68, "C158 1s": -0.24, "O230 1s": 0.0, "O257 1s": -0.04, "O277 1s": 0.01, "O222 1s": -0.02, "Si178 2p": -0.04, "Si175 2p": 0.0, "Si170 2p": 0.03, "Si179 2p": 0.03}}, {"charge": "−1", "net_spin_moment_mu_B": 0, "place": "0.6 Å into the amorphous SiO₂ from interface 1", "new_bonds_angstrom": {"Si166–C181": 2.13, "Si176–H283": 1.48}, "broken_bonds_angstrom": {"Si176–C181": 3.46}, "atoms_with_a_hole": [{"atom": "Si176", "which": "bonded to the added H", "place": "0.9 Å into the 4H-SiC from interface 1", "bonds_angstrom": {"H283": 1.485, "C160": 1.846, "C163": 1.875, "C158": 1.882}, "iao_charge": 0.92, "Si 2p shift, eV": {"HSE06": -0.77, "r²SCAN": -0.75, "PBEsol": -0.72}, "parts_of_PBEsol's_shift_eV": {"initial_state": -0.94, "final_state": 0.22}, "change_eV": {"HSE06": -0.74, "r²SCAN": -0.71, "PBEsol": -0.7}, "parts_of_PBEsol's_change_eV": {"initial_state": -0.9, "final_state": 0.2}, "size_check_eV": 0.05}, {"atom": "C160", "which": "2.7 Å from the defect's centre", "place": "1.6 Å into the 4H-SiC from interface 1", "bonds_angstrom": {"Si145": 1.785, "Si176": 1.846, "Si178": 1.864, "Si175": 1.872}, "iao_charge": -1.09, "C 1s shift, eV": {"HSE06": -1.3, "r²SCAN": -1.27, "PBEsol": -1.19}, "parts_of_PBEsol's_shift_eV": {"initial_state": -1.34, "final_state": 0.15}, "change_eV": {"HSE06": 0.06, "r²SCAN": 0.06, "PBEsol": 0.07}, "parts_of_PBEsol's_change_eV": {"initial_state": 0.11, "final_state": -0.04}, "size_check_eV": 0.02}], "near_atoms_angstrom": {"H283": [0.0, 0.0, 0.0], "Si176": [-0.08, 0.04, -1.48], "O224": [-1.29, -0.27, 2.38], "Si205": [-2.35, -0.63, 1.22], "C160": [1.13, -1.16, -2.2], "C163": [0.32, 1.79, -2.05], "C158": [-1.81, -0.45, -2.05], "O230": [-2.0, -1.91, 0.3], "O257": [-2.79, 0.61, 0.26], "O277": [1.95, 2.37, 0.19], "C181": [2.21, -2.15, -0.09], "O222": [-0.59, 3.02, 0.3], "Si178": [2.76, -0.85, -1.36], "Si175": [0.9, -2.79, -1.31], "H182": [2.29, -2.13, 0.98], "Si170": [-2.19, -2.13, -1.33], "Si179": [2.03, -1.44]}, "PBEsol's initial-state changes of the near atoms' lines, with no hole, eV": {"Si176 2p": -0.9, "O224 1s": -0.36, "Si205 2p": -0.34, "C160 1s": 0.11, "C163 1s": -0.67, "C158 1s": -0.64, "O230 1s": -0.39, "O257 1s": -0.37, "O277 1s": -0.4, "C181 1s": -1.76, "O222 1s": -0.38, "Si178 2p": -0.82, "Si175 2p": -0.8, "Si170 2p": -0.43, "Si179 2p": -0.43}}], "agreement_of_the_functionals_on_the_changes": {"margin": 0.1, "all methods": {"on_each_atom's_sign": {"agree": 5, "disagree": 0, "too_close_to_tell": 1}, "on_each_pair's_order": {"agree": 15, "disagree": 0}}, "r²SCAN against HSE06": {"on_each_atom's_sign": {"agree": 5, "disagree": 0, "too_close_to_tell": 1}, "on_each_pair's_order": {"agree": 15, "disagree": 0}, "mean_difference": 0.005, "mean_absolute_difference_as_percent_of_the_mean_size": 1.8, "mean_absolute_difference_in_changes_between_atoms_as_percent_of_their_mean_size": 1.7}, "PBEsol against HSE06": {"on_each_atom's_sign": {"agree": 5, "disagree": 0, "too_close_to_tell": 1}, "on_each_pair's_order": {"agree": 15, "disagree": 0}, "mean_difference": -0.0317, "mean_absolute_difference_as_percent_of_the_mean_size": 5.8, "mean_absolute_difference_in_changes_between_atoms_as_percent_of_their_mean_size": 5.2}}, "median minutes for one hole on 32 CPUs, with each functional starting from the last one's orbitals": {"PBEsol": 2.6, "r²SCAN": 2.8, "HSE06": 18.2}, "run_times": ["single points of the ground state in VASP, in PBEsol, then r²SCAN, then HSE06, 4 runs (282 to 283 atoms): 1,246 to 2,790 s each on 32 vCPUs (AMD EPYC, Intel Xeon).", "single points with a core hole in VASP, in PBEsol, then r²SCAN, then HSE06, 13 runs (282 to 283 atoms): 1,067 to 2,934 s each on 32 vCPUs (AMD EPYC, Intel Xeon)."]}